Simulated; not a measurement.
{"formula": "BaSrSb", "space_group": "F-43m", "property": "plasma frequency and Fermi velocity", "method": {"name": "r²SCAN+rVV10", "program": "The DFT code and BoltzTraP2 26.3.1", "known_error": "In our tests on 28 metals, its plasma frequencies missed the measured ones by 13% in the median and were mostly too high, most of all in the magnets Fe and FeSn, at 1.7 and 2.6 times the measured."}, "notes": ["BoltzTraP2 interpolated the bands from 72 irreducible k-points. The sums over the Fermi surface are at 300 K, without spin–orbit coupling. The plasma frequency is Drude's, unscreened. All electrons are taken to have one mean free path λ, which isn't calculated. Correlations that make electrons heavier are left out."], "caution": "The crystal's structure or ground state is in some doubt; see the notes after the results.", "structure": {"cell": {"a": 8.006}, "sites": [["Ba", "4a", 0, 0, 0], ["Sr", "4b", 0.5, 0.5, 0.5], ["Sb", "4c", 0.25, 0.25, 0.25]], "relaxed_in": "r²SCAN+rVV10", "starting_structure": "a calculated one from the Open Quantum Materials Database"}, "values": {"plasma_frequency_eV": 2.76, "rms_fermi_velocity_1e5_m_per_s": 4.92, "resistivity_times_mean_free_path_1e-16_ohm_m2": 32.0}, "ground_state": {"method": "r²SCAN+rVV10", "program": "dft", "energy_above_hull_meV_per_atom": 98, "magnetic_order": "none"}, "notes_on_the_results": {"notes": ["On their own k-mesh, these sums have 0.51 states per eV and atom at the Fermi level.", "The remaining notes are on the crystal's structure and ground state.", "The crystal lies 98 meV per atom above another structure of this formula, one from our own calculations in space group I4/mmm."]}, "run_times": {"this_property": ["r²SCAN+rVV10 single point with band energies, 3 runs (3 atoms, 7×7×7 k-mesh): from 11 s (bands at 29 k-points) to 29 s (bands at 320 k-points) on 4 vCPUs (Intel Xeon), summing to 56 s.", "BoltzTraP2, band interpolation and Boltzmann transport, 2 runs (3 atoms, 3 bands): 3 s (29 irreducible k-points) and 3 s (72 irreducible k-points) on 4 vCPUs (AMD EPYC).", "Together these used 4.1 vCPU-minutes."]}}